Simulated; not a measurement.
{"formula": "BiSc3S6", "space_group": "P2_1/m", "property": "band gap", "method": {"name": "HSE06, without phonons or spin–orbit coupling, but for the values that name the coupling", "program": "dft", "known_error": "In our tests on 56 compounds of Tl, Pb or Bi, HSE06 without spin–orbit coupling missed the measured gap by 0.5 eV on average, and was usually too wide."}, "notes": ["HSE06's band edges were sought on its k-mesh, at points where the ground state's bands lie at or near their edges, and where its own levels pointed to a narrower gap. So a place that symmetry doesn't fix is usually taken from those bands, and is only rough.", "The change that spin–orbit coupling makes to the gap is from HSE06 made self-consistent with it.", "In our tests on 16 gaps under 4 eV, HSE06 with the coupling was 0.2 eV narrower than measured on average, and it can be 1 eV narrower in an ionic crystal.", "Coordinates of k are in the reciprocal axes of the conventional cell."], "values": {"band_gap_eV": 2.43, "gap_type": "indirect, but nearly direct", "valence_top_at": "near k = (0.34, 0, −0.05)", "conduction_bottom_at": "Γ", "least_direct_gap_eV": 2.45, "least_direct_gap_at": "near k = (0.27, 0, −0.07)", "band_gap_with_spin_orbit_eV": 1.97, "gap_type_with_spin_orbit": "indirect", "least_direct_gap_with_spin_orbit_eV": 2.08}, "structure": {"cell": {"a": 10.748, "b": 3.813, "c": 10.882, "beta": 109.63}, "sites": [["Bi", "2e", 0.0355, 0.25, 0.1917], ["Sc", "2e", 0.1607, 0.25, 0.5858], ["Sc", "2e", 0.4416, 0.25, 0.337], ["Sc", "2e", 0.6693, 0.25, 0.9953], ["S", "2e", 0.1223, 0.25, 0.97], ["S", "2e", 0.3911, 0.25, 0.5576], ["S", "2e", 0.4801, 0.25, 0.1144], ["S", "2e", 0.7215, 0.25, 0.7715], ["S", "2e", 0.7976, 0.25, 0.247], ["S", "2e", 0.9197, 0.25, 0.5837]], "relaxed_in": "r²SCAN", "starting_structure": "a calculated one from the Alexandria database"}, "ground_state": {"method": "r²SCAN", "program": "dft", "energy_above_hull_meV_per_atom": 47, "band_gap_eV": 1.84, "band_gap_with_spin_orbit_eV": 1.56, "magnetic_order": "none"}, "notes_on_the_results": {"notes": ["At their nearest, the two edges' k-points lie 0.20 Å⁻¹ apart."]}, "run_times": {"this_property": ["HSE06 single point with band energies, 2 runs (20 atoms, bands at 4 k-points): 38 s (30 k-points) and 45 s (15 k-points) on 16 vCPUs.", "HSE06+SOC single point with band energies (20 atoms, 15 k-points, bands at 4 k-points): 5.5 min on 32 vCPUs (AMD EPYC).", "Together these used 3.3 vCPU-hours."]}}